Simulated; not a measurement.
{"formula": "LuScIn", "space_group": "P6_3/mmc", "property": "Bader charges", "method": {"name": "r²SCAN, with Bader's analysis of the density", "program": "our DFT code", "known_error": "In our tests on over 100 crystals, our DFT code's and VASP's mean charges of an element differed by 0.01 e in the median, and by about 0.3 e at most, in perchlorates, where our DFT code's match a calculation with all the electrons."}, "notes": ["A Bader charge is not an oxidation state: in a salt it's usually smaller, and in an alloy it also counts how the atoms share the space.", "Our own script averages the atoms' charges, and gives any maximum of the density on a bond between two like atoms of a non-metal or metalloid to those atoms.", "Electrons between the atoms, as in an electride, count as an atom's unless the density has a maximum there."], "caution": "The crystal's structure or ground state is in some doubt; see the notes after the results.", "values": {"mean_charges_e": {"Lu": 1.03, "Sc": 1.26, "In": -2.29}, "mean_basin_volumes_Å3": {"Lu": 20.0, "Sc": 14.3, "In": 39.0}}, "structure": {"cell": {"a": 5.107, "c": 6.492}, "sites": [["Lu", "2a", 0, 0, 0], ["Sc", "2c", "1/3", "2/3", 0.25], ["In", "2d", "1/3", "2/3", 0.75]], "relaxed_in": "r²SCAN", "starting_structure": "a calculated one from the Open Quantum Materials Database"}, "ground_state": {"method": "r²SCAN", "program": "our DFT code", "energy_above_hull_meV_per_atom": 0, "magnetic_order": "ferromagnetic", "kind_of_order_is_decided_in_this_method": false}, "notes_on_the_results": {"notes": ["The remaining notes are on the crystal's structure and ground state.", "The magnetic order is undecided, since the lowest states are too close to rank with confidence. DFT often gives a metal weak moments that the real one lacks, so this one's may not be real."]}, "run_times": {"this_property": ["Our DFT code, r²SCAN single point with Bader charges (6 atoms, 1,152 k-points, spin-polarised): 81 s on 4 vCPUs (Intel Xeon)."]}}